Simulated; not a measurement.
{"material": "A free film of α (corundum, R-3c) Al2O3 with (11-20) faces, 6 layers of cations thick, at its crystal's own lattice, with 2 × (HCl taken up) on each face of the cell", "series": ["A free film of α (corundum, R-3c) Al2O3 with (11-20) faces, 6 layers of cations thick, at its crystal's own lattice, with both faces ended alike. What changes is the ending."], "method": "Plane-wave PAW DFT in VASP 6.6.1, with static nuclei and a 600 eV cutoff, on a neutral periodic film of Al24O36Cl4H4 with 14 Å of vacuum and a dipole correction. It was cut from the crystal's r²SCAN+rVV10 structure (indexed on a cell of 4.750, 4.750 and 12.963 Å at 90.0°, 90.0° and 120.0°), with a face of 5.118 × 6.982 Å at 84.2°. Energies are on a 2×2 k-mesh that is shifted off Γ. Levels are on a 4×2 one with Γ, which can miss a band's edge, and so are HSE06's energies, as differences from r²SCAN+rVV10's. One-shot HSE06 is HSE06's energy and levels on r²SCAN+rVV10's orbitals, without self-consistency. There is no vibrational energy, substrate or electrode. The learned potential PET-MAD, with an electrostatic term of ours, relaxed 517 arrangements of a face on 1 cut of the crystal, with the inside held, and then 34 whole films. With its steps, r²SCAN+rVV10 relaxed 2 structures, and this is the lowest that keeps the phase. The others ended +0.16 eV from it. No larger cell was searched, and no other phase unless the film fell into it. Every atom was free, with no symmetry. The other functionals' values are single points on that structure and on its crystal's. By our own marks, a film keeps its phase if at most a twentieth of its middle layers' bonds break, as few are new, and as vectors they lie within 0.35 Å of the crystal's on average. A bond that moves by over 1.2 Å counts as broken.", "known_errors": ["We have no measured energy for this sort of ending.", "The crystals' ionisation energies in HSE06, one-shot or self-consistent, against 9 from photoemission on oxides and GaN: 7% off on average (our mark is 10%), and 3 are too large in size; the changes between them are 71% off (mark 50%), and 24 of 27 go the right way. This missed our marks.", "A search with twice the effort, from another seed, found a lower form, by over 0.02 J/m², in 3 of 34 films with an ending or moved ions that keep their phase. The largest gain was 0.09 J/m², or 8% of their mean surface energy.", "The records give the forms so found, but a film with no such start may have missed as much.", "With hydrogen on the faces, the levels depend on which of several nearly tied arrangements is lowest. In 33 of our first 94 watered films with several forms, those within 0.1 eV of each other differed by over 0.5 eV in the vacuum's step, and by up to 1.9 eV, or 30% of an ionisation energy.", "In PBEsol, Quantum ESPRESSO's energies for each area differ from VASP's by 1.1% on average, in 82 of our bare films.", "On average over the 27 of our bare Al2O3 films that had both, one-shot HSE06 differs from self-consistent HSE06 by 0.2% in the energy for each area, +0.06 eV (+0.8%) in the ionisation energy and -0.01 eV (-0.2%) in the gap."], "thickness_at_the_crystal's_density_nm": 1.42, "r²SCAN+rVV10_phase": "Of the 72 bonds that its middle has as cut, it has broken 0, and it has made 0 new. As vectors they lie 0.02 Å from the crystal's. The coordination there is 5.8. So it keeps its phase.", "energies": {"about": "The film's energy over that of its crystal and the gases, for the area of its two faces, so it's their mean. The cell takes up 4 HCl, as free molecules at 0 K.", "surface_energy_J_per_m2": {"r²SCAN+rVV10": 0.715, "r²SCAN": 0.651, "PBEsol": 0.564, "LDA": 0.458, "one-shot HSE06": 0.628, "spread_as_percent_of_the_main_value": 36}, "the_compound's_usual_phase": "α (corundum, R-3c)", "the_film's_energy_over_that_phase's_crystal_and_the_gases_meV_per_cation": {"r²SCAN+rVV10": 132.2, "r²SCAN": 120.3, "PBEsol": 104.2, "LDA": 84.7, "one-shot HSE06": 116.1}, "coverage": "5.63 × (HCl taken up) per nm²", "energy_of_the_change_from_the_bare_film_eV": {"for": "each (HCl taken up)", "r²SCAN+rVV10": -2.017, "r²SCAN": -1.819, "PBEsol": -1.766, "LDA": -2.159, "one-shot HSE06": -1.663, "methods_agree_on_the_sign": "yes"}}, "r²SCAN+rVV10_stress": {"about": "The film's stress beyond its crystal's, as the mean of its two faces. It's positive where a face would shrink, and x is along the cell's first axis.", "surface_stress_N_per_m": {"xx": -3.91, "yy": -0.3, "xy": -1.42}}, "levels_eV": {"the_top's_vacuum_over_the_bottom's": {"r²SCAN+rVV10": -0.01, "r²SCAN": -0.01, "PBEsol": -0.01, "LDA": -0.01}, "about_the_edges": "Against the vacuum beside each face. The film's own edges are its last filled and first empty levels, wherever in the film they lie. The crystal's edges are those of the bulk, placed by the mean potential at the middle layers' cations, so they leave out surface states and confinement.", "the_film's_own_edges": {"r²SCAN+rVV10": {"top": {"ionisation_energy": 7.81, "electron_affinity": 2.34}, "bottom": {"ionisation_energy": 7.82, "electron_affinity": 2.35}, "gap": 5.47}, "one-shot HSE06": {"top": {"ionisation_energy": 8.53, "electron_affinity": 2.13}, "bottom": {"ionisation_energy": 8.54, "electron_affinity": 2.14}, "gap": 6.4}}, "the_crystal's_edges": {"r²SCAN+rVV10": {"top": {"ionisation_energy": 8.88, "electron_affinity": 1.69}, "bottom": {"ionisation_energy": 8.88, "electron_affinity": 1.69}, "gap": 7.19}, "one-shot HSE06": {"top": {"ionisation_energy": 9.69, "electron_affinity": 1.55}, "bottom": {"ionisation_energy": 9.69, "electron_affinity": 1.56}, "gap": 8.14}}, "change_in_the_crystal's_ionisation_energy_from_the_bare_film_as_the_faces'_mean": {"r²SCAN+rVV10": 0.05, "one-shot HSE06": 0.05, "methods_agree_on_the_sign": "too close to tell"}}, "r²SCAN+rVV10_structure": {"about": "Coordinations are Hoppe's effective ones, with their weighted bond lengths. An anion's charge is Bader's, with its hydrogens'. A face's anions are those down to 1.2 Å under its outer layer of cations.", "space_group_within_0.05_A": "P-1", "its_cut_leaves_two_like_faces": true, "the_crystal": {"coordination": 5.8, "bond_A": 1.899, "bader_charge_e": 2.52, "anions": ["6 O on 4 cations at 1.91 Å, -1.68 e"]}, "layers_of_cations_from_the_top": {"coordination": [5.3, 5.8, 5.8, 5.8, 5.8, 5.3], "bond_A": [1.918, 1.897, 1.899, 1.899, 1.897, 1.918], "bader_charge_e": [2.51, 2.52, 2.52, 2.52, 2.52, 2.51]}, "spacings_between_them_A": [2.394, 2.377, 2.376, 2.377, 2.394], "their_changes_from_the_crystal's_percent": [0.8, 0.1, 0.0, 0.1, 0.8], "each_face's_anions_and_any_foreign_ones_inside": {"top": ["1 Cl on 1 cation at 2.22 Å, -0.79 e", "1 Cl on 2 cations at 2.40 Å, -0.82 e", "1 O on 3 cations at 1.80 Å, -1.64 e", "3 O on 4 cations at 1.93 Å, -1.68 e", "1 OH on 2 cations at 1.80 Å, -0.84 e", "1 OH on 3 cations at 1.94 Å, -0.88 e"], "bottom": ["1 Cl on 1 cation at 2.22 Å, -0.79 e", "1 Cl on 2 cations at 2.40 Å, -0.82 e", "1 O on 3 cations at 1.80 Å, -1.64 e", "3 O on 4 cations at 1.93 Å, -1.68 e", "1 OH on 2 cations at 1.80 Å, -0.84 e", "1 OH on 3 cations at 1.94 Å, -0.88 e"]}, "cell_A": [[5.118, 0.0, 0.0], [0.71, 6.946, 0.0], [0.0, 0.0, 30.4]], "fractional_positions": {"Cl": "0.0935 0.1374 0.7694; 0.5057 0.7370 0.7622; 0.9924 0.7623 0.2378; 0.4046 0.3620 0.2306", "H": "0.0147 0.7792 0.7529; 0.7039 0.1032 0.7482; 0.7945 0.3961 0.2518; 0.4826 0.7190 0.2472", "O": "0.9919 0.7442 0.7225; 0.6423 0.0956 0.7178; 0.3644 0.3999 0.7150; 0.3427 0.9058 0.6752; 0.6535 0.6000 0.6711; 0.9943 0.2518 0.6670; 0.5036 0.2428 0.6437; 0.8469 0.9029 0.6414; 0.1540 0.5976 0.6413; 0.1516 0.0951 0.5938; 0.8498 0.4022 0.5933; 0.4993 0.7513 0.5875; 0.9986 0.7505 0.5694; 0.3464 0.4028 0.5629; 0.6531 0.0955 0.5620; 0.6520 0.5974 0.5154; 0.3453 0.9025 0.5151; 0.9991 0.2492 0.5090; 0.4988 0.2501 0.4910; 0.1526 0.5968 0.4849; 0.8459 0.9019 0.4845; 0.8449 0.4038 0.4380; 0.1516 0.0965 0.4371; 0.4994 0.7488 0.4306; 0.9986 0.7480 0.4125; 0.6482 0.0971 0.4067; 0.3463 0.4042 0.4062; 0.3440 0.9017 0.3587; 0.6512 0.5964 0.3586; 0.9945 0.2566 0.3562; 0.5038 0.2475 0.3330; 0.8444 0.8993 0.3289; 0.1553 0.5936 0.3248; 0.1337 0.0995 0.2850; 0.8559 0.4038 0.2822; 0.5061 0.7550 0.2775", "Al": "0.2695 0.1582 0.7031; 0.2896 0.6414 0.6974; 0.6974 0.8461 0.6950; 0.6750 0.3484 0.6884; 0.2079 0.8521 0.6194; 0.2046 0.3505 0.6176; 0.8003 0.6495 0.6166; 0.7984 0.1422 0.6154; 0.2938 0.6488 0.5394; 0.2952 0.1475 0.5391; 0.7023 0.3523 0.5390; 0.7026 0.8508 0.5388; 0.7953 0.6485 0.4612; 0.7956 0.1470 0.4610; 0.2028 0.3518 0.4609; 0.2041 0.8505 0.4606; 0.6996 0.3571 0.3846; 0.6978 0.8499 0.3834; 0.2934 0.1488 0.3824; 0.2901 0.6472 0.3806; 0.8231 0.1510 0.3116; 0.8006 0.6532 0.3050; 0.2085 0.8580 0.3025; 0.2285 0.3411 0.2969"}}, "run_times": ["a search of the faces with the learned potential PET-MAD, 5 runs (60 to 68 atoms): 154 to 252 s each on 16 vCPUs (AMD EPYC, Intel Xeon).", "relaxations with the learned potential PET-MAD, 2 runs (60 to 68 atoms): 22 to 40 s each on 8 vCPUs (AMD EPYC, Intel Xeon).", "a film's PBEsol single point in Quantum ESPRESSO (60 atoms): 687 s on 16 vCPUs (AMD EPYC).", "a crystal's PBEsol single point in Quantum ESPRESSO (10 atoms): 27 s on 8 vCPUs (Intel Xeon)."]}